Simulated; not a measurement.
{"formula": "Rb4Cu3HgF12", "space_group": "Im-3m", "property": "band gap", "method": {"name": "HSE06, without phonons or spin–orbit coupling", "program": "dft", "known_error": "In our tests on 44 magnetic insulators of 3d metals, HSE06 missed the measured gap, mostly an edge of absorption, by 0.7 eV on average, and was usually too wide."}, "notes": ["Whether the gap is direct is left open, since the calculated cell is nearly 4 copies of a smaller one, whose bands it folds together.", "HSE06 with spin–orbit coupling isn't set up here for magnets.", "Spin–orbit coupling, which is left out, may change this gap.", "The remaining notes are on the crystal's structure and ground state.", "Without a U, r²SCAN can turn an insulating oxide or halide with moments into a metal.", "r²SCAN can give a metal moments that are too large, or that the real one lacks, and can choose the wrong order."], "caution": "The crystal's structure or ground state is in some doubt; see the notes after the results.", "structure": {"cell": {"a": 8.379}, "sites": [["Rb", "8c", 0.25, 0.25, 0.25], ["Cu", "6b", 0, 0.5, 0.5], ["Hg", "2a", 0, 0, 0], ["F", "12d", 0.25, 0, 0.5], ["F", "12e", 0.2714, 0, 0]], "relaxed_in": "r²SCAN", "starting_structure": "a calculated one from the Alexandria database"}, "values": {"band_gap_eV": 1.89, "gap_type": null, "least_direct_gap_eV": null, "band_gap_with_spin_orbit_eV": null, "sizes_of_the_largest_moments_within_atomic_spheres_μB": {"Cu": 0.84}}, "ground_state": {"method": "r²SCAN", "program": "dft", "energy_above_hull_meV_per_atom": 29, "band_gap_eV": 0.0, "band_gap_with_spin_orbit_eV": 0.0, "magnetic_order": "ferromagnetic"}, "notes_on_the_results": {"notes": ["The structure was relaxed as a metal's, since r²SCAN leaves it no gap.", "The remaining notes are on the crystal's structure and ground state.", "The Cu ions lie on a symmetry axis and, by a rough count from the net moment, may have their d level partly filled, and no run started from a Jahn–Teller distortion that alternates from ion to ion. So r²SCAN could have missed a gap that needs such a distortion, or an order of the orbitals or charges.", "The ground state's Fermi level lies about 0.9 eV below a gap of about 0.5 eV, with 3 holes between them for every 20 atoms."]}, "run_times": {"this_property": ["HSE06 single point with band energies, 2 runs (20 atoms, 4×4×4 k-mesh, spin-polarised): 72 s (bands at 2 k-points) and 76 s (bands at 5 k-points) on 16 vCPUs (Intel Xeon)."]}}